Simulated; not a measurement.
{"formula": "TmMgSn", "space_group": "I4/mmm", "property": "Seebeck coefficient against doping and temperature", "of": {"carriers": "electrons"}, "method": {"name": "Boltzmann equation at a constant relaxation time, on r²SCAN's bands with spin–orbit coupling", "program": "VASP 6.6.1 and BoltzTraP2 26.3.1", "known_error": "In our tests on six undoped semimetals at 300 K, it had the wrong sign in four, and missed the measured coefficients by 9 to 177 μV/K. In later tests with our DFT code on ScAs and WSi₂, whose bands overlap by over 1 eV, it had the right signs, and missed their small coefficients by up to 7 μV/K. Our only test on a doped crystal whose bands overlap by over 0.1 eV in r²SCAN was Cu₃SbSe₄, which is really a semiconductor, and there it missed measured coefficients by up to 340 μV/K."}, "notes": ["The bands are VASP's, with its own PAW files, since our DFT code can't give spin–orbit coupling with the PAW files that we made to hold 4f in the core. So their gap without the coupling can differ from the ground state's.", "Each mass is that of one parabolic band with as many electrons and the same conductivity or Seebeck coefficient. Those are of the electrons alone, and count the undoped crystal's own among them.", "The values without an axis are for grains of all orientations side by side.", "While one sign of carrier conducts, the coefficient depends on how the relaxation time changes with energy, and not on its length. The second set of values has scattering in proportion to the density of states, which in doped crystals missed measurements by more, nearly always falling short, and sometimes had the wrong sign. Among undoped semimetals it had the measured sign in CoSi, NbP, NbAs, TaAs and ScAs, but on r²SCAN's bands not in Fe₂VAl.", "Doping only moves the Fermi level in the static crystal's bands, which is crude at 10²¹ per cm³. Phonon drag and polarons are left out, and whether the crystal can be so doped or so heated isn't calculated.", "The remaining notes are on the crystal's structure and ground state.", "Tm is calculated as trivalent, with its 4f electrons held in the core, so their moment and levels are left out. Its PAW file is pslibrary's, regenerated with an added f projector that was set by agreement with VASP.", "The ground state's values with spin–orbit coupling are our DFT code's without it, plus the changes that VASP finds in r²SCAN, since our DFT code can't add it with our PAW files that hold 4f electrons in the core."], "caution": "Some of these results are doubtful; see the notes after them.", "values": {"net_doping_per_cm3": [1e+18, 1e+19, 1e+20, 1e+21], "seebeck_coefficient_microvolt_per_K": {"300 K": [5, 5, 5, -2], "600 K": [4, 4, 4, -2], "900 K": [3, 3, 3, -2]}, "seebeck_coefficient_with_scattering_by_density_of_states_microvolt_per_K": {"300 K": [8, 8, 6, -7], "600 K": [8, 7, 6, -6], "900 K": [4, 4, 3, -7]}, "seebeck_coefficient_by_axis_microvolt_per_K": {"a": {"300 K": [7, 7, 6, -2], "600 K": [6, 6, 6, -1], "900 K": [6, 6, 6, 1]}, "c": {"300 K": [-2, -2, -2, -4], "600 K": [-8, -8, -8, -11], "900 K": [-13, -13, -13, -15]}}, "conductivity_over_relaxation_time_1e18_per_ohm_m_s": {"300 K": [190, 190, 190, 180], "600 K": [190, 190, 190, 190], "900 K": [200, 200, 190, 190]}, "conductivity_over_relaxation_time_by_axis_1e18_per_ohm_m_s": {"a": {"300 K": [230, 230, 230, 230], "600 K": [240, 240, 240, 230], "900 K": [240, 240, 240, 240]}, "c": {"300 K": [97, 97, 97, 98], "600 K": [96, 96, 97, 100], "900 K": [97, 97, 98, 100]}}, "undoped_seebeck_coefficient_microvolt_per_K": {"300 K": 5, "600 K": 4, "900 K": 3}, "undoped_seebeck_coefficient_with_scattering_by_density_of_states_microvolt_per_K": {"300 K": 8, "600 K": 8, "900 K": 4}, "undoped_seebeck_coefficient_by_axis_microvolt_per_K": {"a": {"300 K": 7, "600 K": 6, "900 K": 6}, "c": {"300 K": -2, "600 K": -8, "900 K": -13}}, "undoped_conductivity_over_relaxation_time_1e18_per_ohm_m_s": {"300 K": 190, "600 K": 190, "900 K": 200}, "undoped_conductivity_over_relaxation_time_by_axis_1e18_per_ohm_m_s": {"a": {"300 K": 230, "600 K": 240, "900 K": 240}, "c": {"300 K": 97, "600 K": 96, "900 K": 97}}, "undoped_carriers_of_each_sign_per_cm3": {"300 K": 2.2e+21, "600 K": 2.2e+21, "900 K": 2.3e+21}, "fermi_level_above_the_conduction_band_bottom_eV": {"300 K": [0.62, 0.62, 0.63, 0.7], "600 K": [0.62, 0.62, 0.63, 0.7], "900 K": [0.62, 0.62, 0.63, 0.7]}, "conductivity_mass_in_electron_masses": {"300 K": [0.62, 0.62, 0.63, 0.65], "600 K": [0.63, 0.63, 0.63, 0.65], "900 K": [0.63, 0.63, 0.63, 0.66]}, "seebeck_mass_in_electron_masses": {"300 K": [0.86, 0.86, 0.87, 0.91], "600 K": [0.84, 0.84, 0.84, 0.87], "900 K": [0.82, 0.83, 0.83, 0.85]}, "highest_power_factor_over_relaxation_time_1e10_W_per_m_K2_s": {"300 K": 0.087, "600 K": 0.11, "900 K": 0.083}, "doping_at_that_power_factor_per_cm3": {"300 K": 1e+21, "600 K": 1e+21, "900 K": 1e+21}, "seebeck_coefficient_at_that_power_factor_microvolt_per_K": {"300 K": -2, "600 K": -2, "900 K": -2}, "overlap_of_these_bands_eV": 1.18}, "structure": {"cell": {"a": 4.341, "c": 15.713}, "sites": [["Tm", "4e", 0, 0, 0.1667], ["Mg", "4c", 0, 0.5, 0], ["Sn", "4e", 0, 0, 0.3627]], "relaxed_in": "r²SCAN", "starting_structure": "a calculated one from the Materials Project"}, "ground_state": {"method": "r²SCAN", "program": "our DFT code", "energy_above_hull_meV_per_atom": 0, "magnetic_order_without_4f_moments": "none"}, "notes_on_the_results": {"notes": ["The undoped crystal's own electrons and holes change the coefficient by 10 μV/K or more up to 10²¹ per cm³ at 300 K, up to 10²¹ at 600 K and up to 10²¹ at 900 K, and the second set's often at heavier doping and lower temperature too. Those values, of which some even have their sign reversed, hang on the overlap, and on giving electrons and holes the same relaxation time. r²SCAN can close a real gap. In our DFT code and without spin–orbit coupling, HSE06 gives these bands no gap.", "The bands have an overlap of 1.18 eV, against an overlap of 1.19 eV without spin–orbit coupling. A narrow gap or an overlap can change much with the method, and these results with it. The 4f electrons of Tm are held in the core. That leaves out their moments, which would scatter the carriers, and their levels, which may lie in the gap and trap them.", "Within 0.3 eV of their bottom, the conduction bands have minima at the zone-boundary point k = (0.5, 0.5, 0) (2 valleys). Here k is in the reciprocal axes of the conventional cell. Valleys with a barrier of under 15 meV between them count as one.", "BoltzTraP2 interpolated the bands from 678 k-points that symmetry leaves distinct, and misses further points in and around the overlap by about 2 meV.", "If the real crystal has a gap, even HSE06 may leave it too narrow or closed, since the structure was relaxed without one, which can move the bonds that set it.", "The undoped values hang on the overlap, and the coefficient above all on the assumption that electrons and holes have the same relaxation time.", "The highest power factor is sought among the dopings of 10¹⁷ to 10²¹ per cm³ that give the coefficient the carriers' own sign, and leave the Fermi level within 0.5 eV of the overlap. At 300, 600 and 900 K it is still rising at one of those limits. At 300, 600 and 900 K its coefficient is under 100 μV/K in size, so the carriers' own conduction of heat would leave a poor thermoelectric.", "The remaining notes are on the crystal's structure and ground state.", "Learned potentials relaxed some other structures of this formula and put them higher, and DFT didn't calculate them, so one may still be lower."]}, "run_times": {"this_property": ["VASP, r²SCAN single point, 2 runs (6 atoms): 47 s (36 k-points, light settings) and 2.3 min (400 k-points) on 4 vCPUs (AMD EPYC).", "VASP, r²SCAN single point with band energies (6 atoms, 400 k-points, bands at 87 k-points): 2.1 min on 16 vCPUs (AMD EPYC).", "VASP, r²SCAN+SOC single point with band energies, 4 runs (6 atoms, 400 k-points): from 10 min (bands at 30 k-points) to 31 min (bands at 254 k-points) on 16 vCPUs, summing to 89 min.", "BoltzTraP2, band interpolation and Boltzmann transport (6 atoms, 20 bands, 678 irreducible k-points): 28 s on 4 vCPUs (AMD EPYC).", "BoltzTraP2, band interpolation and search for valleys (6 atoms, 20 bands, 678 irreducible k-points): 20 s on 4 vCPUs (AMD EPYC).", "Together these used 24 vCPU-hours."]}}